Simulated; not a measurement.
{"formula": "K3Ir2O6", "space_group": "R-3", "property": "a calculation that gave no result", "of": {"calculation": "the phonons' Boltzmann equation", "settings": {"functional": "r2SCAN", "temperature": 300, "grain": 100}}, "method": {"name": "the phonons' Boltzmann equation, for the crystal as relaxed in r²SCAN", "program": "dft"}, "notes": ["The remaining notes are on the crystal's structure and ground state.", "With spin–orbit coupling a gap in r²SCAN is usually too narrow, so it needn't be nearer the real one than the gap without.", "The magnetic orders were compared without spin–orbit coupling, which is strong on Ir, and can change which is lowest.", "r²SCAN can choose the wrong magnetic order, or give one to a crystal that really has none."], "caution": "The crystal's structure or ground state is in some doubt; see the notes after the results.", "structure": {"cell": {"a": 10.828, "c": 10.572}, "sites": [["K", "18f", 0.0269, 0.3957, 0.3474], ["Ir", "3a", 0, 0, 0], ["Ir", "3b", 0, 0, 0.5], ["Ir", "6c", 0, 0, 0.2424], ["O", "18f", 0.0199, 0.1444, 0.3714], ["O", "18f", 0.0277, 0.1537, 0.8803]], "relaxed_in": "r²SCAN", "starting_structure": "a measured one from the Crystallography Open Database"}, "ground_state": {"method": "r²SCAN", "program": "dft", "energy_above_hull_meV_per_atom": 0, "magnetic_order": "ferrimagnetic"}, "notes_on_the_results": {"notes": ["The conductivity isn't settled, since in 2 of the first 2 pairs of displaced supercells the electrons settled with other magnetic moments than the crystal's at rest.", "The remaining notes are on the crystal's structure and ground state.", "Without a U, the gap in r²SCAN of a compound with moments on an open d shell can be several times too narrow.", "Spin–orbit coupling takes the ground state's largest spin moment from 0.52 to 0.14 μB."]}, "run_times": {"this_calculation": ["Drawing of randomly displaced supercells: 2 s on 4 vCPUs (AMD EPYC).", "r²SCAN single point, 4 runs (spin-polarised): from 98 s (66 atoms, 24 k-points) to 4.1 min (110 atoms, 12 k-points) on 16 vCPUs (AMD EPYC), summing to 12 min.", "Together these used 3.1 vCPU-hours."]}}